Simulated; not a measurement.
{"material": "amorphous La₁O₁.₀₉N₀.₂₇ on 4H-SiC", "family": "amorphous insulators on GaN and silicon carbide", "design": {"channel": "4H-SiC", "host": "La", "guest": null, "share": 0.5, "nitrogen": 0.2}, "what": "one periodic stack of amorphous La₁O₁.₀₉N₀.₂₇ and 4H-SiC(0001), with two interfaces", "formula": "La36C120H24N12O48Si120", "method": "Quenched from the melt with the learned potential PET-MAD, and partly relaxed in r²SCAN with the channel's inner planes held. The barriers use this stack's line-up, HSE06 edges for the channel, and dielectric-dependent PBE0 edges for the vibrating glass. The channel is two mirrored halves, whose backs are capped with hydrogen and face each other across a gap.", "check_against_measurements": {"summary": "Barriers for holes were compared with 18 photoemission values from three groups, mostly of simple oxides on GaN. A change of insulator within one group's values was 0.63 eV off, against 1.03 eV for predicting no change, but among the metal oxides alone it was hardly better than predicting no change. Barriers for electrons failed the same check (1.6 eV off, no better than no change), and oxynitrides, the interface's own dipole and the other properties are unchecked.", "properties": {"barrier for holes": {"bar": "missed, with an error in a change of 0.63 eV, where 0.5 was allowed and predicting no change gives 1.03", "least_change_taken_as_resolved": "0.65 eV"}}, "failed": {"barrier for electrons": "an error in a change of 1.63 eV, against a bar of 0.50 and 1.60 for predicting no change"}}, "known_limit": "Against 12 measured cases on GaN and SiC, ten of this method's conduction edges were within about 0.8 eV, as often high as low. MgO's was about 3 eV too low, and that of an oxide of Al and Ti 1.5 eV too high. So a change in the barrier for electrons between insulators was no better than predicting none.", "caveats": ["By our own rule, a cell is partly crystallised if its cations' strongest Bragg peak is over half a perfect crystal's. Glassy ones have 0.15 to 0.4 of it, and some lie between.", "The hybrid's gaps of these glasses can miss those of real films by about 2 eV either way. Silica's is 9.9 eV against a measured 8.9 (Afanas'ev and Stesmans, 2000), and MgO's barriers on GaN are 2.3 eV for holes and 0.1 for electrons, against a measured 1.2 and 2.8 (Supardan and colleagues, 2019)."], "quench_ps": 13.8, "partly_crystallised": false, "strongest_bragg_peak_of_the_cations": 0.37, "barriers_ev": {"electrons": -0.461, "holes": 0.531}, "r2scan_gap_at_one_k_point_ev": 1.626, "largest_force_left_ev_angstrom": 0.158, "structure_from_learned_potential": {"lattice_angstrom": [[9.228, 5.328, 0.0], [-9.228, 5.328, 0.0], [0.0, 0.0, 47.053]], "sites_fractional": [["Si", 0.0025, 0.5111, 0.5815], ["Si", 0.1891, 0.8342, 0.5799], ["Si", 0.0063, 0.0023, 0.5845], ["Si", 0.1612, 0.3364, 0.5857], ["Si", 0.3325, 0.6867, 0.5803], ["Si", 0.3371, 0.1664, 0.5819], ["Si", 0.4962, 0.5005, 0.5859], ["Si", 0.6601, 0.8301, 0.5827], ["Si", 0.4793, 0.9784, 0.5792], ["Si", 0.6716, 0.3371, 0.5869], ["Si", 0.832, 0.6683, 0.5848], ["Si", 0.8263, 0.1589, 0.5839], ["C", 0.1643, 0.6644, 0.5652], ["C", 0.3334, 0.005, 0.5655], ["C", 0.169, 0.172, 0.5706], ["C", 0.3302, 0.5068, 0.5725], ["C", 0.5037, 0.8321, 0.5656], ["C", 0.5028, 0.337, 0.571], ["C", 0.6649, 0.6657, 0.5705], ["C", 0.8342, 0.9964, 0.5704], ["C", 0.6573, 0.159, 0.5719], ["C", 0.8319, 0.5024, 0.57], ["C", 0.0085, 0.8336, 0.5721], ["C", 0.9936, 0.3333, 0.5711], ["Si", 0.1659, 0.6659, 0.5268], ["Si", 0.3332, 0.0011, 0.5269], ["Si", 0.1668, 0.168, 0.5297], ["Si", 0.3327, 0.5012, 0.5301], ["Si", 0.501, 0.833, 0.527], ["Si", 0.5013, 0.3347, 0.5301], ["Si", 0.6661, 0.6658, 0.5298], ["Si", 0.8337, 0.9994, 0.5296], ["Si", 0.6646, 0.1655, 0.5299], ["Si", 0.8322, 0.5002, 0.5296], ["Si", 0.0017, 0.8332, 0.5299], ["Si", 0.9989, 0.3331, 0.5298], ["C", 0.1667, 0.5, 0.5156], ["C", 0.3333, 0.8333, 0.5156], ["C", 0.1667, 1.0, 0.5156], ["C", 0.3333, 0.3333, 0.5156], ["C", 0.5, 0.6667, 0.5156], ["C", 0.5, 0.1667, 0.5156], ["C", 0.6667, 0.5, 0.5156], ["C", 0.8333, 0.8333, 0.5156], ["C", 0.6667, 1.0, 0.5156], ["C", 0.8333, 0.3333, 0.5156], ["C", 0.0, 0.6667, 0.5156], ["C", 0.0, 0.1667, 0.5156], ["Si", 0.1667, 0.5, 0.4754], ["Si", 0.3333, 0.8333, 0.4754], ["Si", 0.1667, 1.0, 0.4754], ["Si", 0.3333, 0.3333, 0.4754], ["Si", 0.5, 0.6667, 0.4754], ["Si", 0.5, 0.1667, 0.4754], ["Si", 0.6667, 0.5, 0.4754], ["Si", 0.8333, 0.8333, 0.4754], ["Si", 0.6667, 1.0, 0.4754], ["Si", 0.8333, 0.3333, 0.4754], ["Si", 0.0, 0.6667, 0.4754], ["Si", 0.0, 0.1667, 0.4754], ["C", 0.1667, 0.6667, 0.462], ["C", 0.3333, 0.0, 0.462], ["C", 0.1667, 0.1667, 0.462], ["C", 0.3333, 0.5, 0.462], ["C", 0.5, 0.8333, 0.462], ["C", 0.5, 0.3333, 0.462], ["C", 0.6667, 0.6667, 0.462], ["C", 0.8333, 0.0, 0.462], ["C", 0.6667, 0.1667, 0.462], ["C", 0.8333, 0.5, 0.462], ["C", 0.0, 0.8333, 0.462], ["C", 0.0, 0.3333, 0.462], ["Si", 0.1667, 0.6667, 0.4219], ["Si", 0.3333, 0.0, 0.4219], ["Si", 0.1667, 0.1667, 0.4219], ["Si", 0.3333, 0.5, 0.4219], ["Si", 0.5, 0.8333, 0.4219], ["Si", 0.5, 0.3333, 0.4219], ["Si", 0.6667, 0.6667, 0.4219], ["Si", 0.8333, 0.0, 0.4219], ["Si", 0.6667, 0.1667, 0.4219], ["Si", 0.8333, 0.5, 0.4219], ["Si", 0.0, 0.8333, 0.4219], ["Si", 0.0, 0.3333, 0.4219], ["C", 1.0, 0.5, 0.4086], ["C", 0.1667, 0.8333, 0.4086], ["C", 0.0, 0.0, 0.4086], ["C", 0.1667, 0.3333, 0.4086], ["C", 0.3333, 0.6667, 0.4086], ["C", 0.3333, 0.1667, 0.4086], ["C", 0.5, 0.5, 0.4086], ["C", 0.6667, 0.8333, 0.4086], ["C", 0.5, 1.0, 0.4086], ["C", 0.6667, 0.3333, 0.4086], ["C", 0.8333, 0.6667, 0.4086], ["C", 0.8333, 0.1667, 0.4086], ["Si", 1.0, 0.5, 0.3684], ["Si", 0.1667, 0.8333, 0.3684], ["Si", 0.0, 0.0, 0.3684], ["Si", 0.1667, 0.3333, 0.3684], ["Si", 0.3333, 0.6667, 0.3684], ["Si", 0.3333, 0.1667, 0.3684], ["Si", 0.5, 0.5, 0.3684], ["Si", 0.6667, 0.8333, 0.3684], ["Si", 0.5, 1.0, 0.3684], ["Si", 0.6667, 0.3333, 0.3684], ["Si", 0.8333, 0.6667, 0.3684], ["Si", 0.8333, 0.1667, 0.3684], ["C", 0.1667, 0.6667, 0.355], ["C", 0.3333, 0.0, 0.355], ["C", 0.1667, 0.1667, 0.355], ["C", 0.3333, 0.5, 0.355], ["C", 0.5, 0.8333, 0.355], ["C", 0.5, 0.3333, 0.355], ["C", 0.6667, 0.6667, 0.355], ["C", 0.8333, 0.0, 0.355], ["C", 0.6667, 0.1667, 0.355], ["C", 0.8333, 0.5, 0.355], ["C", 0.0, 0.8333, 0.355], ["C", 0.0, 0.3333, 0.355], ["H", 0.1667, 0.6667, 0.3322], ["H", 0.3333, 0.0, 0.3322], ["H", 0.1667, 0.1667, 0.3322], ["H", 0.3333, 0.5, 0.3322], ["H", 0.5, 0.8333, 0.3322], ["H", 0.5, 0.3333, 0.3322], ["H", 0.6667, 0.6667, 0.3322], ["H", 0.8333, 0.0, 0.3322], ["H", 0.6667, 0.1667, 0.3322], ["H", 0.8333, 0.5, 0.3322], ["H", 0.0, 0.8333, 0.3322], ["H", 0.0, 0.3333, 0.3322], ["Si", 0.9956, 0.4965, 0.0005], ["Si", 0.1678, 0.836, 0.9971], ["Si", 0.0089, 0.0112, 0.9989], ["Si", 0.1682, 0.3389, 0.9999], ["Si", 0.3316, 0.6688, 0.9996], ["Si", 0.3405, 0.1741, 0.9963], ["Si", 0.5025, 0.5065, 0.9983], ["Si", 0.6769, 0.8441, 0.9966], ["Si", 0.5024, 0.9997, 0.9988], ["Si", 0.6706, 0.332, 0.0006], ["Si", 0.8322, 0.6661, 0.9989], ["Si", 0.8375, 0.1691, 0.0052], ["C", 0.1641, 0.668, 0.0125], ["C", 0.3352, 0.0024, 0.0114], ["C", 0.174, 0.1736, 0.0128], ["C", 0.3356, 0.5042, 0.013], ["C", 0.5033, 0.8347, 0.0121], ["C", 0.5046, 0.3385, 0.0121], ["C", 0.669, 0.6724, 0.0121], ["C", 0.8398, 0.0027, 0.014], ["C", 0.6662, 0.1648, 0.0144], ["C", 0.8333, 0.5012, 0.0138], ["C", 0.0018, 0.837, 0.0114], ["C", 0.0029, 0.3369, 0.015], ["Si", 0.1662, 0.6674, 0.053], ["Si", 0.3333, 0.0003, 0.0523], ["Si", 0.1685, 0.1678, 0.0529], ["Si", 0.3342, 0.5008, 0.0531], ["Si", 0.5008, 0.8334, 0.0527], ["Si", 0.5003, 0.3343, 0.0527], ["Si", 0.6668, 0.6678, 0.0526], ["Si", 0.8342, 0.9998, 0.0538], ["Si", 0.6661, 0.1659, 0.0541], ["Si", 0.8331, 0.5006, 0.0536], ["Si", 0.0006, 0.8341, 0.0525], ["Si", 0.0005, 0.3337, 0.0544], ["C", 0.1667, 0.5, 0.0668], ["C", 0.3333, 0.8333, 0.0668], ["C", 0.1667, 1.0, 0.0668], ["C", 0.3333, 0.3333, 0.0668], ["C", 0.5, 0.6667, 0.0668], ["C", 0.5, 0.1667, 0.0668], ["C", 0.6667, 0.5, 0.0668], ["C", 0.8333, 0.8333, 0.0668], ["C", 0.6667, 1.0, 0.0668], ["C", 0.8333, 0.3333, 0.0668], ["C", 0.0, 0.6667, 0.0668], ["C", 0.0, 0.1667, 0.0668], ["Si", 0.1667, 0.5, 0.107], ["Si", 0.3333, 0.8333, 0.107], ["Si", 0.1667, 1.0, 0.107], ["Si", 0.3333, 0.3333, 0.107], ["Si", 0.5, 0.6667, 0.107], ["Si", 0.5, 0.1667, 0.107], ["Si", 0.6667, 0.5, 0.107], ["Si", 0.8333, 0.8333, 0.107], ["Si", 0.6667, 1.0, 0.107], ["Si", 0.8333, 0.3333, 0.107], ["Si", 0.0, 0.6667, 0.107], ["Si", 0.0, 0.1667, 0.107], ["C", 0.1667, 0.6667, 0.1204], ["C", 0.3333, 0.0, 0.1204], ["C", 0.1667, 0.1667, 0.1204], ["C", 0.3333, 0.5, 0.1204], ["C", 0.5, 0.8333, 0.1204], ["C", 0.5, 0.3333, 0.1204], ["C", 0.6667, 0.6667, 0.1204], ["C", 0.8333, 0.0, 0.1204], ["C", 0.6667, 0.1667, 0.1204], ["C", 0.8333, 0.5, 0.1204], ["C", 0.0, 0.8333, 0.1204], ["C", 0.0, 0.3333, 0.1204], ["Si", 0.1667, 0.6667, 0.1605], ["Si", 0.3333, 0.0, 0.1605], ["Si", 0.1667, 0.1667, 0.1605], ["Si", 0.3333, 0.5, 0.1605], ["Si", 0.5, 0.8333, 0.1605], ["Si", 0.5, 0.3333, 0.1605], ["Si", 0.6667, 0.6667, 0.1605], ["Si", 0.8333, 0.0, 0.1605], ["Si", 0.6667, 0.1667, 0.1605], ["Si", 0.8333, 0.5, 0.1605], ["Si", 0.0, 0.8333, 0.1605], ["Si", 0.0, 0.3333, 0.1605], ["C", 1.0, 0.5, 0.1738], ["C", 0.1667, 0.8333, 0.1738], ["C", 0.0, 0.0, 0.1738], ["C", 0.1667, 0.3333, 0.1738], ["C", 0.3333, 0.6667, 0.1738], ["C", 0.3333, 0.1667, 0.1738], ["C", 0.5, 0.5, 0.1738], ["C", 0.6667, 0.8333, 0.1738], ["C", 0.5, 1.0, 0.1738], ["C", 0.6667, 0.3333, 0.1738], ["C", 0.8333, 0.6667, 0.1738], ["C", 0.8333, 0.1667, 0.1738], ["Si", 1.0, 0.5, 0.214], ["Si", 0.1667, 0.8333, 0.214], ["Si", 0.0, 0.0, 0.214], ["Si", 0.1667, 0.3333, 0.214], ["Si", 0.3333, 0.6667, 0.214], ["Si", 0.3333, 0.1667, 0.214], ["Si", 0.5, 0.5, 0.214], ["Si", 0.6667, 0.8333, 0.214], ["Si", 0.5, 1.0, 0.214], ["Si", 0.6667, 0.3333, 0.214], ["Si", 0.8333, 0.6667, 0.214], ["Si", 0.8333, 0.1667, 0.214], ["C", 0.1667, 0.6667, 0.2274], ["C", 0.3333, 0.0, 0.2274], ["C", 0.1667, 0.1667, 0.2274], ["C", 0.3333, 0.5, 0.2274], ["C", 0.5, 0.8333, 0.2274], ["C", 0.5, 0.3333, 0.2274], ["C", 0.6667, 0.6667, 0.2274], ["C", 0.8333, 0.0, 0.2274], ["C", 0.6667, 0.1667, 0.2274], ["C", 0.8333, 0.5, 0.2274], ["C", 0.0, 0.8333, 0.2274], ["C", 0.0, 0.3333, 0.2274], ["H", 0.1667, 0.6667, 0.2502], ["H", 0.3333, 0.0, 0.2502], ["H", 0.1667, 0.1667, 0.2502], ["H", 0.3333, 0.5, 0.2502], ["H", 0.5, 0.8333, 0.2502], ["H", 0.5, 0.3333, 0.2502], ["H", 0.6667, 0.6667, 0.2502], ["H", 0.8333, 0.0, 0.2502], ["H", 0.6667, 0.1667, 0.2502], ["H", 0.8333, 0.5, 0.2502], ["H", 0.0, 0.8333, 0.2502], ["H", 0.0, 0.3333, 0.2502], ["La", 0.5982, 0.8567, 0.7194], ["O", 0.9773, 0.4706, 0.9662], ["La", 0.7587, 0.1425, 0.942], ["N", 0.2131, 0.3127, 0.842], ["O", 0.0359, 0.5616, 0.6151], ["O", 0.1667, 0.8317, 0.9617], ["La", 0.0031, 0.1529, 0.7093], ["O", 0.5171, 0.0044, 0.9638], ["O", 0.2033, 0.7162, 0.678], ["N", 0.3677, 0.648, 0.736], ["O", 0.6915, 0.7386, 0.9008], ["O", 0.6334, 0.5172, 0.8477], ["O", 0.4942, 0.718, 0.8355], ["O", 0.873, 0.8846, 0.8435], ["O", 0.4345, 0.3562, 0.9016], ["La", 0.9338, 0.3603, 0.6452], ["La", 0.9015, 0.4169, 0.7999], ["N", 0.8316, 0.1883, 0.6836], ["O", 0.3625, 0.8588, 0.7995], ["O", 0.3427, 0.1349, 0.6158], ["La", 0.6908, 0.7007, 0.8153], ["O", 0.5029, 0.516, 0.9633], ["O", 0.1468, 0.3325, 0.6205], ["O", 0.0184, 0.0325, 0.9644], ["O", 0.8473, 0.4059, 0.7453], ["La", 0.3733, 0.8708, 0.8517], ["O", 0.832, 0.1758, 0.7956], ["La", 0.6347, 0.437, 0.9341], ["O", 0.4465, 0.274, 0.7555], ["N", 0.0317, 0.9604, 0.6797], ["La", 0.0272, 0.3353, 0.8707], ["N", 0.5028, 0.9236, 0.6769], ["La", 0.8921, 0.7702, 0.7129], ["O", 0.5019, 0.5288, 0.7849], ["O", 0.8245, 0.6526, 0.9643], ["N", 0.9027, 0.1303, 0.9002], ["La", 0.7171, 0.9415, 0.8732], ["La", 0.1151, 0.6153, 0.9339], ["La", 0.809, 0.9508, 0.6498], ["O", 0.8873, 0.5735, 0.6731], ["N", 0.8526, 0.9384, 0.7409], ["La", 0.3695, 0.0291, 0.9297], ["O", 0.0138, 0.003, 0.6193], ["O", 0.6119, 0.0574, 0.8435], ["O", 0.6229, 0.8254, 0.6167], ["O", 0.1502, 0.004, 0.9048], ["O", 0.1252, 0.8087, 0.8431], ["O", 0.1581, 0.0476, 0.7991], ["La", 0.8963, 0.6562, 0.8633], ["O", 0.649, 0.7474, 0.6772], ["N", 0.6947, 0.3436, 0.6231], ["La", 0.1375, 0.0511, 0.8562], ["O", 0.1551, 0.3493, 0.966], ["La", 0.5856, 0.0745, 0.7898], ["La", 0.6534, 0.5047, 0.6554], ["N", 0.4488, 0.1866, 0.678], ["La", 0.3289, 0.9566, 0.7047], ["La", 0.4082, 0.7119, 0.6548], ["O", 0.4742, 0.8698, 0.8978], ["La", 0.2041, 0.2401, 0.9318], ["La", 0.1143, 0.5759, 0.7262], ["La", 0.3782, 0.2699, 0.8034], ["La", 0.6141, 0.2697, 0.8614], ["La", 0.2294, 0.1957, 0.6512], ["O", 0.8652, 0.6378, 0.7965], ["La", 0.413, 0.5015, 0.8691], ["O", 0.318, 0.6686, 0.9649], ["N", 0.3337, 0.8333, 0.6064], ["La", 0.3768, 0.419, 0.7267], ["O", 0.8823, 0.4303, 0.8502], ["O", 0.5491, 0.0405, 0.7376], ["O", 0.2228, 0.3474, 0.6874], ["O", 0.6837, 0.3142, 0.9665], ["O", 0.4873, 0.4948, 0.6206], ["N", 0.3518, 0.1853, 0.9601], ["La", 0.5303, 0.1029, 0.6405], ["La", 0.9062, 0.8459, 0.9327], ["La", 0.3462, 0.6311, 0.7875], ["O", 0.6222, 0.215, 0.9101], ["La", 0.0536, 0.7608, 0.6461], ["La", 0.6784, 0.4749, 0.7609], ["La", 0.985, 0.0992, 0.781], ["O", 0.816, 0.1443, 0.6188], ["O", 0.829, 0.678, 0.6198], ["O", 0.2131, 0.502, 0.8982], ["O", 0.1175, 0.5848, 0.7783], ["O", 0.1051, 0.7857, 0.7355], ["O", 0.6461, 0.5219, 0.7151], ["La", 0.5072, 0.7187, 0.9341], ["O", 0.6326, 0.3004, 0.8025], ["N", 0.7004, 0.8728, 0.9605], ["La", 0.1195, 0.815, 0.7894], ["O", 0.9227, 0.6221, 0.9083], ["La", 0.6811, 0.25, 0.7099], ["O", 0.1375, 0.2851, 0.7508], ["O", 0.3807, 0.117, 0.845]]}, "structure_after_r2scan": {"lattice_angstrom": [[9.228, 5.328, 0.0], [-9.228, 5.328, 0.0], [0.0, 0.0, 47.053]], "sites_fractional": [["Si", 0.0027, 0.5108, 0.5816], ["Si", 0.1889, 0.834, 0.5796], ["Si", 0.0053, 0.0008, 0.5848], ["Si", 0.1616, 0.3352, 0.5856], ["Si", 0.3321, 0.6861, 0.5799], ["Si", 0.3361, 0.1656, 0.5816], ["Si", 0.4958, 0.4993, 0.5855], ["Si", 0.6594, 0.8301, 0.5821], ["Si", 0.4795, 0.9782, 0.5784], ["Si", 0.672, 0.337, 0.5868], ["Si", 0.831, 0.6673, 0.5846], ["Si", 0.8262, 0.1583, 0.5837], ["C", 0.1635, 0.6636, 0.5652], ["C", 0.3331, 0.0049, 0.5653], ["C", 0.1681, 0.1705, 0.5707], ["C", 0.3299, 0.5055, 0.5724], ["C", 0.503, 0.8312, 0.5652], ["C", 0.5023, 0.336, 0.5709], ["C", 0.6642, 0.6652, 0.5704], ["C", 0.8342, 0.9961, 0.5704], ["C", 0.658, 0.1591, 0.5717], ["C", 0.8322, 0.5022, 0.57], ["C", 0.0071, 0.833, 0.5721], ["C", 0.9941, 0.3331, 0.5712], ["Si", 0.1656, 0.6656, 0.5268], ["Si", 0.3331, 0.0012, 0.5269], ["Si", 0.1667, 0.1677, 0.5299], ["Si", 0.3327, 0.5014, 0.5301], ["Si", 0.501, 0.8328, 0.5268], ["Si", 0.5013, 0.3345, 0.5301], ["Si", 0.6661, 0.6657, 0.5298], ["Si", 0.8338, 0.9992, 0.5297], ["Si", 0.6641, 0.1651, 0.5299], ["Si", 0.8322, 0.5001, 0.5297], ["Si", 0.002, 0.833, 0.5299], ["Si", 0.9988, 0.3331, 0.5299], ["C", 0.1667, 0.5, 0.5156], ["C", 0.3333, 0.8333, 0.5156], ["C", 0.1667, 1.0, 0.5156], ["C", 0.3333, 0.3333, 0.5156], ["C", 0.5, 0.6667, 0.5156], ["C", 0.5, 0.1667, 0.5156], ["C", 0.6667, 0.5, 0.5156], ["C", 0.8333, 0.8333, 0.5156], ["C", 0.6667, 1.0, 0.5156], ["C", 0.8333, 0.3333, 0.5156], ["C", 0.0, 0.6667, 0.5156], ["C", 0.0, 0.1667, 0.5156], ["Si", 0.1667, 0.5, 0.4754], ["Si", 0.3333, 0.8333, 0.4754], ["Si", 0.1667, 1.0, 0.4754], ["Si", 0.3333, 0.3333, 0.4754], ["Si", 0.5, 0.6667, 0.4754], ["Si", 0.5, 0.1667, 0.4754], ["Si", 0.6667, 0.5, 0.4754], ["Si", 0.8333, 0.8333, 0.4754], ["Si", 0.6667, 1.0, 0.4754], ["Si", 0.8333, 0.3333, 0.4754], ["Si", 0.0, 0.6667, 0.4754], ["Si", 0.0, 0.1667, 0.4754], ["C", 0.1667, 0.6667, 0.462], ["C", 0.3333, 0.0, 0.462], ["C", 0.1667, 0.1667, 0.462], ["C", 0.3333, 0.5, 0.462], ["C", 0.5, 0.8333, 0.462], ["C", 0.5, 0.3333, 0.462], ["C", 0.6667, 0.6667, 0.462], ["C", 0.8333, 0.0, 0.462], ["C", 0.6667, 0.1667, 0.462], ["C", 0.8333, 0.5, 0.462], ["C", 0.0, 0.8333, 0.462], ["C", 0.0, 0.3333, 0.462], ["Si", 0.1667, 0.6667, 0.4219], ["Si", 0.3333, 0.0, 0.4219], ["Si", 0.1667, 0.1667, 0.4219], ["Si", 0.3333, 0.5, 0.4219], ["Si", 0.5, 0.8333, 0.4219], ["Si", 0.5, 0.3333, 0.4219], ["Si", 0.6667, 0.6667, 0.4219], ["Si", 0.8333, 0.0, 0.4219], ["Si", 0.6667, 0.1667, 0.4219], ["Si", 0.8333, 0.5, 0.4219], ["Si", 0.0, 0.8333, 0.4219], ["Si", 0.0, 0.3333, 0.4219], ["C", 1.0, 0.5, 0.4086], ["C", 0.1667, 0.8333, 0.4086], ["C", 0.0, 0.0, 0.4086], ["C", 0.1667, 0.3333, 0.4086], ["C", 0.3333, 0.6667, 0.4086], ["C", 0.3333, 0.1667, 0.4086], ["C", 0.5, 0.5, 0.4086], ["C", 0.6667, 0.8333, 0.4086], ["C", 0.5, 1.0, 0.4086], ["C", 0.6667, 0.3333, 0.4086], ["C", 0.8333, 0.6667, 0.4086], ["C", 0.8333, 0.1667, 0.4086], ["Si", 1.0, 0.5, 0.3684], ["Si", 0.1667, 0.8333, 0.3684], ["Si", 0.0, 0.0, 0.3684], ["Si", 0.1667, 0.3333, 0.3684], ["Si", 0.3333, 0.6667, 0.3684], ["Si", 0.3333, 0.1667, 0.3684], ["Si", 0.5, 0.5, 0.3684], ["Si", 0.6667, 0.8333, 0.3684], ["Si", 0.5, 1.0, 0.3684], ["Si", 0.6667, 0.3333, 0.3684], ["Si", 0.8333, 0.6667, 0.3684], ["Si", 0.8333, 0.1667, 0.3684], ["C", 0.1667, 0.6667, 0.355], ["C", 0.3333, 0.0, 0.355], ["C", 0.1667, 0.1667, 0.355], ["C", 0.3333, 0.5, 0.355], ["C", 0.5, 0.8333, 0.355], ["C", 0.5, 0.3333, 0.355], ["C", 0.6667, 0.6667, 0.355], ["C", 0.8333, 0.0, 0.355], ["C", 0.6667, 0.1667, 0.355], ["C", 0.8333, 0.5, 0.355], ["C", 0.0, 0.8333, 0.355], ["C", 0.0, 0.3333, 0.355], ["H", 0.1667, 0.6667, 0.3322], ["H", 0.3333, 0.0, 0.3322], ["H", 0.1667, 0.1667, 0.3322], ["H", 0.3333, 0.5, 0.3322], ["H", 0.5, 0.8333, 0.3322], ["H", 0.5, 0.3333, 0.3322], ["H", 0.6667, 0.6667, 0.3322], ["H", 0.8333, 0.0, 0.3322], ["H", 0.6667, 0.1667, 0.3322], ["H", 0.8333, 0.5, 0.3322], ["H", 0.0, 0.8333, 0.3322], ["H", 0.0, 0.3333, 0.3322], ["Si", 0.9932, 0.4948, 0.0006], ["Si", 0.1649, 0.8309, 0.997], ["Si", 0.007, 0.0086, 0.999], ["Si", 0.1677, 0.3362, 0.9999], ["Si", 0.332, 0.6664, 0.9996], ["Si", 0.3368, 0.1689, 0.9969], ["Si", 0.5014, 0.5011, 0.9987], ["Si", 0.6716, 0.8383, 0.9969], ["Si", 0.4992, 0.9953, 0.9992], ["Si", 0.6688, 0.3309, 0.0007], ["Si", 0.8294, 0.6625, 0.9993], ["Si", 0.8355, 0.1667, 0.0102], ["C", 0.1634, 0.6646, 0.0124], ["C", 0.3328, 0.9984, 0.0115], ["C", 0.1714, 0.1708, 0.0129], ["C", 0.3347, 0.5011, 0.0129], ["C", 0.5014, 0.8321, 0.0126], ["C", 0.5023, 0.3339, 0.0124], ["C", 0.6668, 0.669, 0.0124], ["C", 0.8367, 0.0002, 0.0136], ["C", 0.6653, 0.1628, 0.0142], ["C", 0.8317, 0.4989, 0.0141], ["C", 0.9997, 0.8345, 0.0112], ["C", 0.0014, 0.3344, 0.0149], ["Si", 0.166, 0.6671, 0.0528], ["Si", 0.3324, 0.999, 0.0523], ["Si", 0.1685, 0.1674, 0.0529], ["Si", 0.3343, 0.5001, 0.053], ["Si", 0.4998, 0.8322, 0.0528], ["Si", 0.5001, 0.3338, 0.0527], ["Si", 0.666, 0.6669, 0.0526], ["Si", 0.8336, 0.9986, 0.0543], ["Si", 0.6652, 0.1656, 0.0547], ["Si", 0.8328, 0.5006, 0.0536], ["Si", 0.0006, 0.8337, 0.0523], ["Si", 0.0013, 0.3343, 0.055], ["C", 0.1667, 0.5, 0.0668], ["C", 0.3333, 0.8333, 0.0668], ["C", 0.1667, 1.0, 0.0668], ["C", 0.3333, 0.3333, 0.0668], ["C", 0.5, 0.6667, 0.0668], ["C", 0.5, 0.1667, 0.0668], ["C", 0.6667, 0.5, 0.0668], ["C", 0.8333, 0.8333, 0.0668], ["C", 0.6667, 1.0, 0.0668], ["C", 0.8333, 0.3333, 0.0668], ["C", 0.0, 0.6667, 0.0668], ["C", 0.0, 0.1667, 0.0668], ["Si", 0.1667, 0.5, 0.107], ["Si", 0.3333, 0.8333, 0.107], ["Si", 0.1667, 1.0, 0.107], ["Si", 0.3333, 0.3333, 0.107], ["Si", 0.5, 0.6667, 0.107], ["Si", 0.5, 0.1667, 0.107], ["Si", 0.6667, 0.5, 0.107], ["Si", 0.8333, 0.8333, 0.107], ["Si", 0.6667, 1.0, 0.107], ["Si", 0.8333, 0.3333, 0.107], ["Si", 0.0, 0.6667, 0.107], ["Si", 0.0, 0.1667, 0.107], ["C", 0.1667, 0.6667, 0.1204], ["C", 0.3333, 0.0, 0.1204], ["C", 0.1667, 0.1667, 0.1204], ["C", 0.3333, 0.5, 0.1204], ["C", 0.5, 0.8333, 0.1204], ["C", 0.5, 0.3333, 0.1204], ["C", 0.6667, 0.6667, 0.1204], ["C", 0.8333, 0.0, 0.1204], ["C", 0.6667, 0.1667, 0.1204], ["C", 0.8333, 0.5, 0.1204], ["C", 0.0, 0.8333, 0.1204], ["C", 0.0, 0.3333, 0.1204], ["Si", 0.1667, 0.6667, 0.1605], ["Si", 0.3333, 0.0, 0.1605], ["Si", 0.1667, 0.1667, 0.1605], ["Si", 0.3333, 0.5, 0.1605], ["Si", 0.5, 0.8333, 0.1605], ["Si", 0.5, 0.3333, 0.1605], ["Si", 0.6667, 0.6667, 0.1605], ["Si", 0.8333, 0.0, 0.1605], ["Si", 0.6667, 0.1667, 0.1605], ["Si", 0.8333, 0.5, 0.1605], ["Si", 0.0, 0.8333, 0.1605], ["Si", 0.0, 0.3333, 0.1605], ["C", 1.0, 0.5, 0.1738], ["C", 0.1667, 0.8333, 0.1738], ["C", 0.0, 0.0, 0.1738], ["C", 0.1667, 0.3333, 0.1738], ["C", 0.3333, 0.6667, 0.1738], ["C", 0.3333, 0.1667, 0.1738], ["C", 0.5, 0.5, 0.1738], ["C", 0.6667, 0.8333, 0.1738], ["C", 0.5, 1.0, 0.1738], ["C", 0.6667, 0.3333, 0.1738], ["C", 0.8333, 0.6667, 0.1738], ["C", 0.8333, 0.1667, 0.1738], ["Si", 1.0, 0.5, 0.214], ["Si", 0.1667, 0.8333, 0.214], ["Si", 0.0, 0.0, 0.214], ["Si", 0.1667, 0.3333, 0.214], ["Si", 0.3333, 0.6667, 0.214], ["Si", 0.3333, 0.1667, 0.214], ["Si", 0.5, 0.5, 0.214], ["Si", 0.6667, 0.8333, 0.214], ["Si", 0.5, 1.0, 0.214], ["Si", 0.6667, 0.3333, 0.214], ["Si", 0.8333, 0.6667, 0.214], ["Si", 0.8333, 0.1667, 0.214], ["C", 0.1667, 0.6667, 0.2274], ["C", 0.3333, 0.0, 0.2274], ["C", 0.1667, 0.1667, 0.2274], ["C", 0.3333, 0.5, 0.2274], ["C", 0.5, 0.8333, 0.2274], ["C", 0.5, 0.3333, 0.2274], ["C", 0.6667, 0.6667, 0.2274], ["C", 0.8333, 0.0, 0.2274], ["C", 0.6667, 0.1667, 0.2274], ["C", 0.8333, 0.5, 0.2274], ["C", 0.0, 0.8333, 0.2274], ["C", 0.0, 0.3333, 0.2274], ["H", 0.1667, 0.6667, 0.2502], ["H", 0.3333, 0.0, 0.2502], ["H", 0.1667, 0.1667, 0.2502], ["H", 0.3333, 0.5, 0.2502], ["H", 0.5, 0.8333, 0.2502], ["H", 0.5, 0.3333, 0.2502], ["H", 0.6667, 0.6667, 0.2502], ["H", 0.8333, 0.0, 0.2502], ["H", 0.6667, 0.1667, 0.2502], ["H", 0.8333, 0.5, 0.2502], ["H", 0.0, 0.8333, 0.2502], ["H", 0.0, 0.3333, 0.2502], ["La", 0.593, 0.8028, 0.7198], ["O", 0.9728, 0.4648, 0.9666], ["La", 0.7536, 0.1301, 0.9412], ["N", 0.2029, 0.2791, 0.8432], ["O", 0.0367, 0.5586, 0.6155], ["O", 0.1609, 0.8218, 0.9617], ["La", 0.0064, 0.1336, 0.7119], ["O", 0.5148, 0.0015, 0.9645], ["O", 0.2022, 0.7054, 0.6779], ["N", 0.3568, 0.6156, 0.7371], ["O", 0.7051, 0.7151, 0.9024], ["O", 0.6287, 0.4862, 0.8483], ["O", 0.488, 0.6839, 0.8348], ["O", 0.8699, 0.8562, 0.8423], ["O", 0.4318, 0.3501, 0.9044], ["La", 0.9451, 0.3539, 0.6444], ["La", 0.8915, 0.3888, 0.7992], ["N", 0.8514, 0.1746, 0.6815], ["O", 0.3587, 0.8256, 0.7996], ["O", 0.3399, 0.1321, 0.6156], ["La", 0.684, 0.6633, 0.815], ["O", 0.5032, 0.505, 0.9637], ["O", 0.1473, 0.3299, 0.6205], ["O", 0.0116, 0.0305, 0.9646], ["O", 0.8446, 0.3839, 0.7407], ["La", 0.3726, 0.8417, 0.8513], ["O", 0.8275, 0.15, 0.7946], ["La", 0.6443, 0.4345, 0.9329], ["O", 0.4502, 0.2422, 0.7526], ["N", 0.0408, 0.9528, 0.6824], ["La", 0.0179, 0.3065, 0.87], ["N", 0.5109, 0.9234, 0.6761], ["La", 0.9046, 0.7566, 0.7151], ["O", 0.4932, 0.4892, 0.7853], ["O", 0.8193, 0.6449, 0.9648], ["N", 0.8846, 0.1102, 0.9007], ["La", 0.7153, 0.9103, 0.8731], ["La", 0.1214, 0.5938, 0.9341], ["La", 0.8027, 0.9473, 0.6499], ["O", 0.8822, 0.5875, 0.6751], ["N", 0.8466, 0.9177, 0.742], ["La", 0.3637, 0.022, 0.9314], ["O", 0.012, 0.9996, 0.6198], ["O", 0.6106, 0.0261, 0.8432], ["O", 0.6216, 0.8289, 0.616], ["O", 0.1451, 0.992, 0.9054], ["O", 0.121, 0.7751, 0.8439], ["O", 0.1568, 0.0155, 0.7993], ["La", 0.8927, 0.6307, 0.8646], ["O", 0.6348, 0.7297, 0.6736], ["N", 0.6941, 0.342, 0.6231], ["La", 0.1375, 0.0239, 0.8558], ["O", 0.1523, 0.3471, 0.9659], ["La", 0.5804, 0.0401, 0.7883], ["La", 0.6493, 0.502, 0.6545], ["N", 0.4531, 0.1845, 0.6779], ["La", 0.3318, 0.9419, 0.7047], ["La", 0.4099, 0.7139, 0.6529], ["O", 0.4764, 0.8337, 0.8961], ["La", 0.2014, 0.2356, 0.9316], ["La", 0.1139, 0.5561, 0.725], ["La", 0.3738, 0.2369, 0.8008], ["La", 0.6136, 0.2385, 0.8604], ["La", 0.2251, 0.1878, 0.6513], ["O", 0.858, 0.6075, 0.7934], ["La", 0.4047, 0.4732, 0.8684], ["O", 0.3257, 0.6681, 0.9648], ["N", 0.3339, 0.8338, 0.6057], ["La", 0.3722, 0.392, 0.7269], ["O", 0.8774, 0.4058, 0.8495], ["O", 0.5507, 0.0012, 0.7376], ["O", 0.2135, 0.3294, 0.6891], ["O", 0.6789, 0.3093, 0.9668], ["O", 0.486, 0.4922, 0.6203], ["N", 0.3404, 0.1722, 0.9608], ["La", 0.5289, 0.1028, 0.6393], ["La", 0.9175, 0.838, 0.9338], ["La", 0.335, 0.5922, 0.7877], ["O", 0.6204, 0.1995, 0.9102], ["La", 0.0484, 0.7579, 0.646], ["La", 0.6754, 0.4464, 0.758], ["La", 0.9765, 0.0628, 0.7834], ["O", 0.8161, 0.1425, 0.6185], ["O", 0.8276, 0.6757, 0.6195], ["O", 0.2015, 0.4645, 0.8991], ["O", 0.1089, 0.5521, 0.7783], ["O", 0.1165, 0.7708, 0.7369], ["O", 0.6354, 0.5611, 0.7209], ["La", 0.513, 0.699, 0.9343], ["O", 0.6252, 0.2677, 0.8012], ["N", 0.695, 0.8663, 0.961], ["La", 0.1175, 0.7829, 0.7899], ["O", 0.926, 0.5989, 0.9093], ["La", 0.6826, 0.1993, 0.7079], ["O", 0.1467, 0.251, 0.7549], ["O", 0.3779, 0.0875, 0.8454]]}, "definitions": "The barrier for holes is the channel's valence edge less the insulator's, and that for electrons is the insulator's conduction edge less the channel's. By our own rule, the glass's valence edge passes over one filled level for every 20 anions, which in oxides usually puts it 0.2 to 0.7 eV under the highest, and with nitrogen can put it further. Its conduction edge passes over up to as many empty levels that are spread over fewer than ten atoms.", "run_times": ["r²SCAN and HSE06 on the channel's crystal (8 atoms): 8 s on 16 vCPUs (Intel Xeon).", "melt, quench and vibrations of the glass with PET-MAD, 6 runs (92 atoms): 1,346 to 2,414 s each on 4 vCPUs (AMD EPYC).", "r²SCAN relaxation of the glass in the DFT code, 6 runs (92 atoms): 142 to 926 s each on 16 vCPUs (AMD EPYC, Intel Xeon).", "levels of the glass in the DFT code, once with HSE06 and twice with dielectric-dependent PBE0, 6 runs (92 atoms): 283 to 610 s each on 16 vCPUs (AMD EPYC, Intel Xeon).", "melt and quench of the insulator on the channel with PET-MAD, 10 runs (264 atoms): 1,027 to 1,614 s each on 16 vCPUs (AMD EPYC).", "r²SCAN relaxation of the stack in the DFT code, 10 runs (360 atoms): 288 to 1,242 s each on 16 vCPUs (AMD EPYC, Intel Xeon)."]}